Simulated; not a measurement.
{"formula": "Zn2SeS", "space_group": "P-4m2", "property": "surface energy and band edges", "of": {"face": "(1 1 2)", "termination": "Zn2SeS, with Zn2SeS at 1.95 Å beneath it as cut"}, "method": {"name": "r²SCAN on a slab, with HSE06 for the band edges that are marked so", "program": "dft", "known_error": "In our tests on ten faces, ionisation energies were on average 0.4 eV off in HSE06 and 0.8 in r²SCAN, and up to 1.1 and 1.7 too low (MgO), and seven faces' affinities 0.3 and 0.4 eV off on average, and up to 0.9 and 1.2; the surface energy is untested."}, "notes": ["The cut breaks 4.6 Zn–S (2.35 Å) and 4.6 Zn–Se (2.44 Å) bonds per nm², for the two new faces together.", "The slab is bare and stoichiometric. A learned potential (PET-OMat) chose its cut and starting positions, from which r²SCAN relaxed it, with its middle held. A reconstruction may have been missed.", "The remaining notes are on the crystal's structure and ground state.", "The gap in r²SCAN is typically 20 to 30% too narrow, by our tests."], "values": {"surface_energy_J_per_m2": 0.47, "ionisation_energy_eV": 6.08, "electron_affinity_eV": 3.91, "ionisation_energy_hse06_eV": 6.47, "electron_affinity_hse06_eV": 3.7, "gap_at_face_eV": 2.16, "tensile_surface_stress_averaged_over_directions_N_per_m": 0.3, "outer_atoms_move_out_from_slab_middle_A": {"Zn": -0.46, "Se": 0.22, "S": 0.06}}, "structure": {"cell": {"a": 3.909, "c": 5.527}, "sites": [["Zn", "2g", 0, 0.5, 0.2629], ["Se", "1a", 0, 0, 0], ["S", "1c", 0.5, 0.5, 0.5]], "relaxed_in": "r²SCAN", "starting_structure": "a calculated one from the Materials Project", "slab": {"atoms": 40, "thickness_A": 19.5, "surface_cell": {"a": 5.53, "b": 7.82, "gamma": 90.0}}}, "ground_state": {"method": "r²SCAN", "program": "dft", "energy_above_hull_meV_per_atom": 10, "magnetic_order": "none"}, "run_times": {"this_property": ["The learned potential PET-OMat, first guess at the structure, which DFT may not use (4 atoms): 14 s on 4 vCPUs (Intel Xeon).", "The learned potential PET-OMat, screening and relaxations of candidate slabs, 3 runs (at most 128 atoms): from 19 s (1 face) to 98 s (12 faces) on 16 vCPUs (AMD EPYC), summing to 2.3 min.", "r²SCAN single point, 13 runs: from 6 s (4 atoms, 168 k-points) to 50 s (24 atoms, 24 k-points, cell with vacuum) on 4 vCPUs (AMD EPYC), summing to 5.9 min.", "r²SCAN single point (40 atoms, 12 k-points, cell with vacuum): 23 s on 16 vCPUs (AMD EPYC).", "r²SCAN relaxation in a fixed cell, 6 runs (cell with vacuum): from 10 s (16 atoms, 15 k-points, 3 steps) to 20 s (40 atoms, 9 k-points, 4 steps) on 16 vCPUs (AMD EPYC), summing to 89 s.", "r²SCAN single point with band energies, 3 runs (cell with vacuum): from 36 s (24 atoms, 24 k-points, bands at 33 k-points) to 65 s (32 atoms, 16 k-points, bands at 24 k-points) on 16 vCPUs (AMD EPYC), summing to 2.6 min.", "r²SCAN single point with band energies (4 atoms, 108 k-points, bands at 1 k-point): 6 s on 4 vCPUs (AMD EPYC).", "HSE06 single point (4 atoms, 108 k-points): 5 s on 16 vCPUs (AMD EPYC).", "HSE06 single point, 3 runs (cell with vacuum): from 1.8 min (16 atoms, 12 k-points) to 6.6 min (28 atoms, 6 k-points) on 16 vCPUs (AMD EPYC), summing to 12 min.", "Together these used 5.5 vCPU-hours.", "These runs were for 3 cuts of its faces together."]}}